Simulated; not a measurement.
{"material": "β-Al₁.₅In₀.₅O₃/β-Al₀.₅Ga₁.₅O₃ on β-Al₁.₅In₀.₅O₃(010)", "family": "junctions of β-Ga₂O₃'s alloys", "design": {"substrate": "beta-Al1.5In0.5O3", "face": "010", "first": "beta-Al1.5In0.5O3", "second": "beta-Al0.5Ga1.5O3"}, "junction": "β-Al₁.₅In₀.₅O₃/β-Al₀.₅Ga₁.₅O₃ on β-Al₁.₅In₀.₅O₃(010)", "structure": "β-gallia", "substrate": "β-Al₁.₅In₀.₅O₃", "face": "(010)", "method": {"program": "dft", "version": "0.2.0 for most permittivities and relaxations of superlattices", "settings": "PAW at 520 eV. Each layer is relaxed in r²SCAN as a strained bulk crystal. Its band edges are those of a dielectric-dependent hybrid, which is PBE0 with its share of exact exchange set once to the inverse of the layer's electronic permittivity in r²SCAN. r²SCAN adds the shifts from a finer k-mesh and from spin–orbit coupling. The potentials at the atoms of an r²SCAN superlattice line up the two layers, whose middles are held while the interfaces relax, and the barriers are the mean of its two interfaces'."}, "check_against_measurements": {"summary": "The barrier for electrons was compared with 10 measured junctions of β-(Al,Ga)₂O₃ on β-Ga₂O₃ (Bhuiyan et al., 2020, 2021 and 2023; Wakabayashi et al., 2018), each a valence offset from photoemission plus measured gaps, with up to 52% Al, which was rounded to eighths. Its mean error was 0.07 eV in a value and 0.12 eV in a change between two junctions, but nine of the ten come from one laboratory and are uncertain by 0.15 to 0.2 eV, and four are on (100), which isn't offered here since its calculated value depends by up to 0.2 eV on where the alloy's cell is cut. The barrier for holes, on which the type of alignment rests, failed its check, and the face's effect, alloys with In or more Al, other substrates and the gaps are unchecked.", "properties": {"barrier for electrons": {"bar": "met", "least_change_taken_as_resolved": "0.2 eV"}}, "failed": {"barrier for holes": "an error in a change of 0.133 eV, against a bar of 0.06 and 0.125 for predicting no change"}}, "warnings": "An alloy is one small ordered cell, the interfaces are undoped, and the atoms don't vibrate. Whether a layer could be grown, or would relax its strain, separate or take another structure, is untested.", "definitions": "The barrier for electrons is the second layer's conduction edge less the first's, and that for holes is the first's valence edge less the second's. Of the four methods, the last is the result, and the only one that the check against measurements speaks of. The substrate only sets the lattice in the plane. Strain is positive under tension, against a lattice that in an alloy is interpolated linearly between calculated ones.", "barriers_from_the_first_layer_into_the_second_eV": {"r²SCAN": {"electrons": -0.326, "holes": -0.081}, "HSE06": {"electrons": -0.226, "holes": -0.111}, "dielectric-dependent hybrid": {"electrons": -0.324, "holes": -0.322}, "that hybrid with spin–orbit coupling": {"electrons": -0.325, "holes": -0.323}}, "calculated_alignment": "straddling (type I)", "layers": [{"material": "β-Al₁.₅In₀.₅O₃", "is_an_ordered_model_of_an_alloy": true, "strains_along_the_cell_vectors_in_the_plane_percent": [0.0, 0.0], "principal_strains_in_the_plane_percent": [0.0, 0.0], "strain_along_the_growth_percent": 0.56, "mean_bonds_A": {"In–O": 2.139, "Al–O": 1.97, "Al–O in tetrahedra": 1.774}, "electronic_permittivity_r2scan": 3.22, "share_of_exact_exchange": 0.311, "orbitals_of_the_edges_r2scan": {"valence": {"O 2p": 0.969, "Al 3p": 0.02}, "conduction": {"O 2s": 0.283, "O 2p": 0.092, "In 5s": 0.318, "In 5p": 0.02, "Al 3s": 0.278, "Al 3p": 0.008}}, "gap_eV": {"r²SCAN": 3.7, "HSE06": 4.759, "dielectric-dependent hybrid": 6.114, "that hybrid with spin–orbit coupling": 6.116}, "structure_before_relaxing_A": {"symbols": ["O", "O", "O", "O", "O", "O", "O", "O", "O", "O", "O", "O", "In", "In", "Al", "Al", "Al", "Al", "Al", "Al"], "cell": [[5.772, 0.0, 0.0], [-2.766416, 11.967415, 0.0], [0.0, 0.0, 3.035]], "positions": [[0.178461, 1.974624, 0.0], [2.771046, 2.070363, 0.0], [0.111262, 5.935838, 0.0], [2.894322, 6.031577, 0.0], [0.234538, 9.897053, 0.0], [2.827123, 9.992792, 0.0], [4.27753, 0.04787, 1.5175], [1.617746, 3.913345, 1.5175], [4.210331, 4.009084, 1.5175], [-1.204747, 7.958331, 1.5175], [1.387838, 8.054071, 1.5175], [-1.271946, 11.919546, 1.5175], [3.019011, 4.068921, 0.0], [-0.013426, 7.898494, 0.0], [1.369781, 1.914786, 1.5175], [1.635803, 10.052629, 1.5175], [4.339763, 1.077067, 0.0], [-1.334178, 10.890348, 0.0], [0.04903, 4.90664, 1.5175], [2.956555, 7.060775, 1.5175]]}, "structure_after_relaxing_A": {"symbols": ["O", "O", "O", "O", "O", "O", "O", "O", "O", "O", "O", "O", "In", "In", "Al", "Al", "Al", "Al", "Al", "Al"], "cell": [[5.772, 0.0, 0.0], [-2.766416, 11.967415, 0.0], [0.0, 0.0, 3.051883]], "positions": [[0.159606, 1.759618, -0.0], [2.727518, 1.870152, -0.0], [0.150698, 5.735841, -0.0], [2.854886, 6.231575, 0.0], [0.278066, 10.097264, 0.0], [2.845978, 10.207798, 0.0], [4.290903, 0.097648, 1.525941], [1.429973, 3.713612, 1.525941], [4.318929, 3.988899, 1.525941], [-1.313345, 7.978516, 1.525941], [1.575611, 8.253804, 1.525941], [-1.285319, 11.869767, 1.525941], [2.931809, 4.047219, -0.0], [0.073775, 7.920197, 0.0], [1.31005, 1.743768, 1.525941], [1.695534, 10.223647, 1.525941], [4.320123, 1.000741, -0.0], [-1.314539, 10.966674, 0.0], [0.049051, 4.825105, 1.525941], [2.956533, 7.142311, 1.525941]]}}, {"material": "β-Al₀.₅Ga₁.₅O₃", "is_an_ordered_model_of_an_alloy": true, "strains_along_the_cell_vectors_in_the_plane_percent": [0.19, 1.16], "principal_strains_in_the_plane_percent": [-0.06, 1.78], "strain_along_the_growth_percent": -0.9, "mean_bonds_A": {"Al–O": 1.945, "Ga–O": 1.995, "Ga–O in tetrahedra": 1.847}, "electronic_permittivity_r2scan": 3.56, "share_of_exact_exchange": 0.281, "orbitals_of_the_edges_r2scan": {"valence": {"O 2p": 0.983, "Ga 3d": 0.01}, "conduction": {"O 2s": 0.304, "O 2p": 0.047, "Al 3s": 0.074, "Ga 4s": 0.56, "Ga 4p": 0.014}}, "gap_eV": {"r²SCAN": 3.293, "HSE06": 4.422, "dielectric-dependent hybrid": 5.467, "that hybrid with spin–orbit coupling": 5.468}, "structure_before_relaxing_A": {"symbols": ["O", "O", "O", "O", "O", "O", "O", "O", "O", "O", "O", "O", "Al", "Al", "Ga", "Ga", "Ga", "Ga", "Ga", "Ga"], "cell": [[5.772, 0.0, 0.0], [-2.766416, 11.967415, 0.0], [0.0, 0.0, 2.991689]], "positions": [[0.178461, 1.974624, 0.0], [2.771046, 2.070363, 0.0], [0.111262, 5.935838, 0.0], [2.894322, 6.031577, 0.0], [0.234538, 9.897053, 0.0], [2.827123, 9.992792, 0.0], [4.27753, 0.04787, 1.495844], [1.617746, 3.913345, 1.495844], [4.210331, 4.009084, 1.495844], [-1.204747, 7.958331, 1.495844], [1.387838, 8.054071, 1.495844], [-1.271946, 11.919546, 1.495844], [3.019011, 4.068921, 0.0], [-0.013426, 7.898494, 0.0], [1.369781, 1.914786, 1.495844], [1.635803, 10.052629, 1.495844], [4.339763, 1.077067, 0.0], [-1.334178, 10.890348, 0.0], [0.04903, 4.90664, 1.495844], [2.956555, 7.060775, 1.495844]]}, "structure_after_relaxing_A": {"symbols": ["O", "O", "O", "O", "O", "O", "O", "O", "O", "O", "O", "O", "Al", "Al", "Ga", "Ga", "Ga", "Ga", "Ga", "Ga"], "cell": [[5.772, 0.0, 0.0], [-2.766416, 11.967415, 0.0], [0.0, 0.0, 2.979802]], "positions": [[0.175509, 1.991328, 0.0], [2.806926, 2.151566, 0.0], [0.10318, 5.99432, 0.0], [2.902404, 5.973095, 0.0], [0.198658, 9.815849, 0.0], [2.830075, 9.976087, -0.0], [4.273769, 0.023137, 1.489901], [1.646821, 3.949729, 1.489901], [4.175203, 4.066137, 1.489901], [-1.169619, 7.901279, 1.489901], [1.358763, 8.017686, 1.489901], [-1.268184, 11.944279, 1.489901], [3.008818, 4.107579, 0.0], [-0.003234, 7.859837, 0.0], [1.402779, 1.937802, 1.489901], [1.602805, 10.029614, 1.489901], [4.347768, 1.091275, 0.0], [-1.342184, 10.876141, 0.0], [0.035186, 4.922691, 1.489901], [2.970398, 7.044724, 1.489901]]}}], "superlattice": {"thicknesses_A": {"β-Al₀.₅Ga₁.₅O₃": 10.4, "β-Al₁.₅In₀.₅O₃": 10.7}, "atoms_held": [2, 5, 9, 12, 16, 19, 22, 25, 29, 32, 36, 39, 44, 47, 50, 53, 58, 61, 64, 67, 71, 74, 78, 81, 85, 88, 93, 96, 100, 103, 107, 110, 113, 116, 121, 124, 127, 130, 135, 138], "structure_before_relaxing_A": {"symbols": ["O", "O", "O", "O", "O", "O", "O", "O", "O", "O", "O", "O", "O", "O", "O", "O", "O", "O", "O", "O", "O", "O", "O", "O", "O", "O", "O", "O", "O", "O", "O", "O", "O", "O", "O", "O", "O", "O", "O", "O", "O", "O", "Al", "Al", "Al", "Al", "Al", "Al", "Al", "Ga", "Ga", "Ga", "Ga", "Ga", "Ga", "Ga", "Ga", "Ga", "Ga", "Ga", "Ga", "Ga", "Ga", "Ga", "Ga", "Ga", "Ga", "Ga", "Ga", "Ga", "O", "O", "O", "O", "O", "O", "O", "O", "O", "O", "O", "O", "O", "O", "O", "O", "O", "O", "O", "O", "O", "O", "O", "O", "O", "O", "O", "O", "O", "O", "O", "O", "O", "O", "O", "O", "O", "O", "O", "O", "O", "O", "In", "In", "In", "In", "In", "In", "In", "Al", "Al", "Al", "Al", "Al", "Al", "Al", "Al", "Al", "Al", "Al", "Al", "Al", "Al", "Al", "Al", "Al", "Al", "Al", "Al", "Al"], "cell": [[5.772, 0.0, 0.0], [-2.766416, 11.967415, 0.0], [0.0, 0.0, 21.110898]], "positions": [[0.175509, 1.991328, 0.0], [0.175509, 1.991328, 2.979802], [0.175509, 1.991328, 5.959604], [0.175509, 1.991328, 8.939406], [2.806926, 2.151566, 2.979802], [2.806926, 2.151566, 5.959604], [2.806926, 2.151566, 8.939406], [0.10318, 5.99432, 0.0], [0.10318, 5.99432, 2.979802], [0.10318, 5.99432, 5.959604], [0.10318, 5.99432, 8.939406], [2.902404, 5.973095, 2.979802], [2.902404, 5.973095, 5.959604], [2.902404, 5.973095, 8.939406], [0.198658, 9.815849, 0.0], [0.198658, 9.815849, 2.979802], [0.198658, 9.815849, 5.959604], [0.198658, 9.815849, 8.939406], [2.830075, 9.976087, 2.979802], [2.830075, 9.976087, 5.959604], [2.830075, 9.976087, 8.939406], [4.273769, 0.023137, 1.489901], [4.273769, 0.023137, 4.469703], [4.273769, 0.023137, 7.449505], [1.646821, 3.949729, 1.489901], [1.646821, 3.949729, 4.469703], [1.646821, 3.949729, 7.449505], [1.646821, 3.949729, 10.429307], [4.175203, 4.066137, 1.489901], [4.175203, 4.066137, 4.469703], [4.175203, 4.066137, 7.449505], [-1.169619, 7.901279, 1.489901], [-1.169619, 7.901279, 4.469703], [-1.169619, 7.901279, 7.449505], [-1.169619, 7.901279, 10.429307], [1.358763, 8.017686, 1.489901], [1.358763, 8.017686, 4.469703], [1.358763, 8.017686, 7.449505], [-1.268184, 11.944279, 1.489901], [-1.268184, 11.944279, 4.469703], [-1.268184, 11.944279, 7.449505], [-1.268184, 11.944279, 10.429307], [3.008818, 4.107579, 0.0], [3.008818, 4.107579, 2.979802], [3.008818, 4.107579, 5.959604], [3.008818, 4.107579, 8.939406], [-0.003234, 7.859837, 2.979802], [-0.003234, 7.859837, 5.959604], [-0.003234, 7.859837, 8.939406], [1.402779, 1.937802, 1.489901], [1.402779, 1.937802, 4.469703], [1.402779, 1.937802, 7.449505], [1.602805, 10.029614, 1.489901], [1.602805, 10.029614, 4.469703], [1.602805, 10.029614, 7.449505], [1.602805, 10.029614, 10.429307], [4.347768, 1.091275, 0.0], [4.347768, 1.091275, 2.979802], [4.347768, 1.091275, 5.959604], [4.347768, 1.091275, 8.939406], [-1.342184, 10.876141, 2.979802], [-1.342184, 10.876141, 5.959604], [-1.342184, 10.876141, 8.939406], [0.035186, 4.922691, 1.489901], [0.035186, 4.922691, 4.469703], [0.035186, 4.922691, 7.449505], [2.970398, 7.044724, 1.489901], [2.970398, 7.044724, 4.469703], [2.970398, 7.044724, 7.449505], [2.970398, 7.044724, 10.429307], [0.159606, 1.759618, 11.955249], [0.159606, 1.759618, 15.007132], [0.159606, 1.759618, 18.059015], [2.727518, 1.870152, 11.955249], [2.727518, 1.870152, 15.007132], [2.727518, 1.870152, 18.059015], [2.727518, 1.870152, 0.0], [0.150698, 5.735841, 11.955249], [0.150698, 5.735841, 15.007132], [0.150698, 5.735841, 18.059015], [2.854886, 6.231575, 11.955249], [2.854886, 6.231575, 15.007132], [2.854886, 6.231575, 18.059015], [2.854886, 6.231575, 0.0], [0.278066, 10.097264, 11.955249], [0.278066, 10.097264, 15.007132], [0.278066, 10.097264, 18.059015], [2.845978, 10.207798, 11.955249], [2.845978, 10.207798, 15.007132], [2.845978, 10.207798, 18.059015], [2.845978, 10.207798, 0.0], [4.290903, 0.097648, 10.429307], [4.290903, 0.097648, 13.48119], [4.290903, 0.097648, 16.533073], [4.290903, 0.097648, 19.584956], [1.429973, 3.713612, 13.48119], [1.429973, 3.713612, 16.533073], [1.429973, 3.713612, 19.584956], [4.318929, 3.988899, 10.429307], [4.318929, 3.988899, 13.48119], [4.318929, 3.988899, 16.533073], [4.318929, 3.988899, 19.584956], [-1.313345, 7.978516, 13.48119], [-1.313345, 7.978516, 16.533073], [-1.313345, 7.978516, 19.584956], [1.575611, 8.253804, 10.429307], [1.575611, 8.253804, 13.48119], [1.575611, 8.253804, 16.533073], [1.575611, 8.253804, 19.584956], [-1.285319, 11.869767, 13.48119], [-1.285319, 11.869767, 16.533073], [-1.285319, 11.869767, 19.584956], [2.931809, 4.047219, 11.955249], [2.931809, 4.047219, 15.007132], [2.931809, 4.047219, 18.059015], [0.073775, 7.920197, 11.955249], [0.073775, 7.920197, 15.007132], [0.073775, 7.920197, 18.059015], [0.073775, 7.920197, 0.0], [1.31005, 1.743768, 10.429307], [1.31005, 1.743768, 13.48119], [1.31005, 1.743768, 16.533073], [1.31005, 1.743768, 19.584956], [1.695534, 10.223647, 13.48119], [1.695534, 10.223647, 16.533073], [1.695534, 10.223647, 19.584956], [4.320123, 1.000741, 11.955249], [4.320123, 1.000741, 15.007132], [4.320123, 1.000741, 18.059015], [-1.314539, 10.966674, 11.955249], [-1.314539, 10.966674, 15.007132], [-1.314539, 10.966674, 18.059015], [-1.314539, 10.966674, 0.0], [0.049051, 4.825105, 10.429307], [0.049051, 4.825105, 13.48119], [0.049051, 4.825105, 16.533073], [0.049051, 4.825105, 19.584956], [2.956533, 7.142311, 13.48119], [2.956533, 7.142311, 16.533073], [2.956533, 7.142311, 19.584956]]}, "structure_after_relaxing_A": {"symbols": ["O", "O", "O", "O", "O", "O", "O", "O", "O", "O", "O", "O", "O", "O", "O", "O", "O", "O", "O", "O", "O", "O", "O", "O", "O", "O", "O", "O", "O", "O", "O", "O", "O", "O", "O", "O", "O", "O", "O", "O", "O", "O", "Al", "Al", "Al", "Al", "Al", "Al", "Al", "Ga", "Ga", "Ga", "Ga", "Ga", "Ga", "Ga", "Ga", "Ga", "Ga", "Ga", "Ga", "Ga", "Ga", "Ga", "Ga", "Ga", "Ga", "Ga", "Ga", "Ga", "O", "O", "O", "O", "O", "O", "O", "O", "O", "O", "O", "O", "O", "O", "O", "O", "O", "O", "O", "O", "O", "O", "O", "O", "O", "O", "O", "O", "O", "O", "O", "O", "O", "O", "O", "O", "O", "O", "O", "O", "O", "O", "In", "In", "In", "In", "In", "In", "In", "Al", "Al", "Al", "Al", "Al", "Al", "Al", "Al", "Al", "Al", "Al", "Al", "Al", "Al", "Al", "Al", "Al", "Al", "Al", "Al", "Al"], "cell": [[5.772, 0.0, 0.0], [-2.766416, 11.967415, 0.0], [0.0, 0.0, 21.110898]], "positions": [[0.212846, 1.894179, -0.102139], [0.189296, 1.983217, 2.951608], [0.175509, 1.991328, 5.959604], [0.22517, 1.894654, 9.014884], [2.801695, 2.135615, 2.976668], [2.806926, 2.151566, 5.959604], [2.786106, 2.11325, 8.982449], [0.110808, 5.797103, -0.08626], [0.103867, 5.978878, 2.953676], [0.10318, 5.99432, 5.959604], [0.125545, 5.980725, 9.003671], [2.870023, 5.931695, 2.998329], [2.902404, 5.973095, 5.959604], [2.871399, 5.938465, 8.937425], [0.251128, 10.058107, -0.092162], [0.211381, 9.837582, 2.977325], [0.198658, 9.815849, 5.959604], [0.212471, 9.858605, 8.92423], [2.829439, 10.04603, 2.97253], [2.830075, 9.976087, 5.959604], [2.828526, 10.057351, 8.961116], [4.281979, 0.072524, 1.463453], [4.273769, 0.023137, 4.469703], [4.278155, 0.049448, 7.465094], [1.640742, 3.909464, 1.478578], [1.646821, 3.949729, 4.469703], [1.640898, 3.936879, 7.441145], [1.522074, 3.837083, 10.319336], [4.138839, 4.049708, 1.508107], [4.175203, 4.066137, 4.469703], [4.18408, 4.059918, 7.417344], [-1.278559, 7.925285, 1.686733], [-1.169619, 7.901279, 4.469703], [-1.168677, 7.881189, 7.420911], [-1.235094, 7.966145, 10.227536], [1.432644, 8.078629, 1.610731], [1.358763, 8.017686, 4.469703], [1.362678, 8.018887, 7.43824], [-1.263962, 11.907297, 1.414953], [-1.268184, 11.944279, 4.469703], [-1.258747, 11.939066, 7.452134], [-1.268412, 11.931553, 10.509035], [2.967876, 4.052111, 0.039173], [2.993097, 4.074035, 3.002576], [3.008818, 4.107579, 5.959604], [2.994112, 4.054428, 8.868693], [0.006389, 7.879216, 3.037168], [-0.003234, 7.859837, 5.959604], [0.022256, 7.893167, 8.863828], [1.396898, 1.882459, 1.438347], [1.402779, 1.937802, 4.469703], [1.392063, 1.909633, 7.471368], [1.674526, 10.111828, 1.441508], [1.602805, 10.029614, 4.469703], [1.60749, 10.069081, 7.464751], [1.661025, 10.133591, 10.491707], [4.34434, 1.079163, -0.074465], [4.353902, 1.093686, 2.977517], [4.347768, 1.091275, 5.959604], [4.351452, 1.094401, 8.979058], [-1.319759, 10.895131, 2.955422], [-1.342184, 10.876141, 5.959604], [-1.322374, 10.911775, 8.977561], [0.018055, 4.856113, 1.489228], [0.035186, 4.922691, 4.469703], [0.036177, 4.940467, 7.468704], [2.94116, 6.97767, 1.503328], [2.970398, 7.044724, 4.469703], [2.968217, 7.033924, 7.45229], [2.96522, 7.072886, 10.379184], [0.168185, 1.832152, 11.974411], [0.159606, 1.759618, 15.007132], [0.161042, 1.817157, 18.050816], [2.748305, 1.919588, 11.946332], [2.727518, 1.870152, 15.007132], [2.738859, 1.896416, 18.059577], [2.775162, 2.094307, -0.068575], [0.106177, 5.696985, 11.954277], [0.150698, 5.735841, 15.007132], [0.094444, 5.686227, 18.078145], [2.873734, 6.220209, 12.017639], [2.854886, 6.231575, 15.007132], [2.82788, 6.214579, 18.028905], [2.861468, 6.005978, -0.088493], [0.251223, 10.053175, 12.008463], [0.278066, 10.097264, 15.007132], [0.276468, 10.07036, 18.052074], [2.88029, 10.140305, 12.026541], [2.845978, 10.207798, 15.007132], [2.857548, 10.191487, 18.036896], [2.878495, 10.143701, -0.102421], [4.284307, 0.085905, 10.509688], [4.2955, 0.093613, 13.483314], [4.290903, 0.097648, 16.533073], [4.295113, 0.059404, 19.508328], [1.457825, 3.725297, 13.465776], [1.429973, 3.713612, 16.533073], [1.513807, 3.794708, 19.681267], [4.272471, 4.059712, 10.223724], [4.323316, 3.9565, 13.469033], [4.318929, 3.988899, 16.533073], [4.22364, 4.015236, 19.776522], [-1.310006, 7.985707, 13.468292], [-1.313345, 7.978516, 16.533073], [-1.372576, 7.948725, 19.58958], [1.427256, 8.108153, 10.295223], [1.548183, 8.240242, 13.464854], [1.575611, 8.253804, 16.533073], [1.549707, 8.196324, 19.599337], [-1.281011, 11.89748, 13.494452], [-1.285319, 11.869767, 16.533073], [-1.267906, 11.923013, 19.549486], [2.990317, 4.088493, 11.883921], [2.931809, 4.047219, 15.007132], [2.960901, 4.071966, 18.108801], [0.022084, 7.861696, 11.894457], [0.073775, 7.920197, 15.007132], [0.053534, 7.8744, 18.081873], [-0.014747, 7.899551, 0.037168], [1.375441, 1.844678, 10.492234], [1.320944, 1.781787, 13.502516], [1.31005, 1.743768, 16.533073], [1.373579, 1.825997, 19.534855], [1.676178, 10.198222, 13.506374], [1.695534, 10.223647, 16.533073], [1.683059, 10.170808, 19.529379], [4.339622, 1.040976, 11.993201], [4.320123, 1.000741, 15.007132], [4.334475, 1.023297, 18.034801], [-1.312305, 10.966467, 11.996272], [-1.314539, 10.966674, 15.007132], [-1.306867, 10.959012, 18.05106], [-1.315117, 10.967028, -0.079355], [0.052054, 4.864937, 10.381347], [0.053609, 4.805683, 13.484606], [0.049051, 4.825105, 16.533073], [0.019853, 4.773276, 19.611665], [2.95019, 7.163177, 13.502993], [2.956533, 7.142311, 16.533073], [2.918896, 7.060173, 19.585828]]}}, "run_times": ["r²SCAN relaxation of a strained layer in the DFT code, 2 runs (20 atoms): 26 to 71 s each on 16 vCPUs (AMD EPYC, Intel Xeon).", "r²SCAN bands and permittivity of a strained layer in the DFT code, 2 runs (20 atoms): 63 to 83 s each on 16 vCPUs (AMD EPYC, Intel Xeon).", "r²SCAN, HSE06, dielectric-dependent hybrid and spin–orbit levels of a strained layer in the DFT code, 2 runs (20 atoms): 43 to 73 s each on 16 vCPUs (AMD EPYC).", "r²SCAN relaxation of the superlattice (140 atoms): 95 s on 16 vCPUs (AMD EPYC)."]}